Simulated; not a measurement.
{"material": "CdI₂ on HfSe₂", "family": "stacked monolayers of unlike semiconductors", "design": {"first": "HfSe2", "second": "CdI2"}, "what": "The band offsets of one monolayer on another. The barrier for an electron is the second sheet's conduction edge less the first's, and for a hole the first's valence edge less the second's. Where a sheet's two faces are of different elements, the one named last faces the other sheet. A polar sheet's free structure may be given either way up. No sheet's stability was tested. Structures are Cartesian, in Å.", "method": "Each free sheet is relaxed in r²SCAN+rVV10 within its structure type, after a rough relaxation in PBEsol. Its band edges against the vacuum are HSE06's, with r²SCAN's shift by spin–orbit coupling. A slightly strained common cell, relaxed in r²SCAN+rVV10, adds the dipole that joining makes. It stands for a twisted or incommensurate stack, on which the spacing and binding depend. The sheets' mixing of states and screening of each other are left out, as are excitons, and an alloy is one ordered cell. All is in VASP, without spin polarisation.", "check_against_measurements": {"summary": "No barrier for electrons was scored against a measurement in this family. Five between dichalcogenides of Mo, W or Pt were missed by 0.07 eV on average (Baranowski 2017, Li 2021, Catanzaro 2023, Zhao 2024, Zhang 2025). The one that was found for another sheet, from MoS₂ into BN, is converted from two measurements for holes that disagree (Xing 2020, Huberich 2026), and the calculation is 1.3 eV under their mean. The barrier for holes failed its check, mostly through doubtful measurements that it missed by up to 2.8 eV, as from WSe₂ into SnS₂ (Zribi 2019). It was 0.4 to 0.5 eV too small into BN from three dichalcogenides (Ulstrup 2019, Sushko 2020, Magorrian 2022), and 0.4 too large from MoSe₂ into PbI₂ (Xiao 2020). From WS₂ into GaS it is 0.97 eV, against 0.58 for stoichiometric GaS and 0.92 for a sulphur-poor film (Lu 2021). The least change below is a guess from those misses. No binding energy was checked.", "properties": {"barrier for electrons": {"bar": "unchecked", "least_change_taken_as_resolved": "0.6 eV"}}, "failed": {"barrier for holes": "an error in a change of 1.12 eV, against a bar of 0.35 and 1.07 for predicting no change, mostly through three doubtful measurements among nine"}}, "first": {"name": "HfSe2", "formula": "HfSe2", "structure_type": "octahedra, like CdI₂", "edges_against_the_facing_vacuum_eV": {"r2SCAN": {"valence": -5.887, "conduction": -4.928}, "HSE06": {"valence": -6.115, "conduction": -4.794}, "HSE06_with_spin_orbit_shift": {"valence": -5.924, "conduction": -4.792}}, "edges_in_this_cell's_zone": ["Γ", "M"], "gap_eV": 1.132, "least_direct_gap_eV": 2.052, "vacuum_rise_from_far_to_facing_side_eV": -0.0, "before_relaxing": {"symbols": ["Se", "Hf", "Se"], "cell": [[3.861, 0.0, 0.0], [-1.9305, 3.343724, 0.0], [0.0, 0.0, 17.046895]], "positions": [[-0.0, 2.229149, 7.0], [0.0, 0.0, 8.523448], [1.9305, 1.114575, 10.046895]]}, "relaxed": {"symbols": ["Se", "Hf", "Se"], "cell": [[3.752469, 0.0, 0.0], [-1.876235, 3.249734, 0.0], [0.0, 0.0, 17.114778]], "positions": [[-0.0, 2.166489, 7.0], [-0.0, 0.0, 8.557389], [1.876235, 1.083245, 10.114778]]}}, "second": {"name": "CdI2", "formula": "CdI2", "structure_type": "octahedra, like CdI₂", "edges_against_the_facing_vacuum_eV": {"r2SCAN": {"valence": -6.634, "conduction": -3.728}, "HSE06": {"valence": -6.962, "conduction": -3.538}, "HSE06_with_spin_orbit_shift": {"valence": -6.631, "conduction": -3.515}}, "edges_in_this_cell's_zone": ["Γ", "M"], "gap_eV": 3.116, "least_direct_gap_eV": 3.469, "vacuum_rise_from_far_to_facing_side_eV": 0.0, "before_relaxing": {"symbols": ["I", "Cd", "I"], "cell": [[4.0469, 0.0, 0.0], [-2.02345, 3.504718, 0.0], [0.0, 0.0, 17.193598]], "positions": [[0.0, 2.336479, 7.0], [0.0, 0.0, 8.596799], [2.02345, 1.168239, 10.193598]]}, "relaxed": {"symbols": ["I", "Cd", "I"], "cell": [[4.252142, 0.0, 0.0], [-2.126071, 3.682463, 0.0], [0.0, 0.0, 17.452875]], "positions": [[-0.0, 2.454975, 7.0], [-0.0, 0.0, 8.726437], [2.126071, 1.227488, 10.452875]]}}, "alignment": "type I, with both carriers lowest in HfSe₂", "barriers_from_first_into_second_eV": {"electron": 1.186, "hole": 0.798}, "stack": {"principal_strains": [[-0.0093, -0.0093], [0.0096, 0.0096]], "spacing_A": 3.631, "rigid_binding_meV_per_A2": 11.29, "rise_of_second_sheet_by_the_dipole_eV": -0.091, "before_relaxing": {"symbols": ["Se", "Hf", "Se", "Se", "Hf", "Se", "Se", "Hf", "Se", "Se", "Hf", "Se", "I", "Cd", "I", "I", "Cd", "I", "I", "Cd", "I"], "cell": [[7.435262, 0.0, 0.0], [-3.717631, 6.439126, 0.0], [0.0, 0.0, 24.041653]], "positions": [[0.0, 2.146375, 7.0], [0.0, 0.0, 8.557389], [1.858816, 1.073188, 10.114778], [-1.858815, 5.365938, 7.0], [-1.858816, 3.219563, 8.557389], [0.0, 4.292751, 10.114778], [3.717631, 2.146375, 7.0], [3.717631, 0.0, 8.557389], [5.576447, 1.073188, 10.114778], [1.858815, 5.365938, 7.0], [1.858815, 3.219563, 8.557389], [3.717631, 4.292751, 10.114778], [2.788421, 0.17, 17.041653], [4.027631, 2.316375, 15.315216], [1.54921, 2.316375, 13.588778], [-0.92921, 2.316376, 17.041653], [0.31, 4.462751, 15.315216], [-2.168421, 4.46275, 13.588778], [2.78842, 4.462751, 17.041653], [0.31, 0.17, 15.315216], [5.266841, 0.17, 13.588778]]}, "relaxed": {"symbols": ["Se", "Hf", "Se", "Se", "Hf", "Se", "Se", "Hf", "Se", "Se", "Hf", "Se", "I", "Cd", "I", "I", "Cd", "I", "I", "Cd", "I"], "cell": [[7.435262, 0.0, 0.0], [-3.717631, 6.439126, 0.0], [0.0, 0.0, 24.20072]], "positions": [[6.4e-05, 2.147259, 7.001512], [0.000148, -0.001111, 8.574457], [1.860058, 1.066761, 10.143766], [-1.858507, 5.365628, 7.0], [5.576303, 3.222367, 8.574102], [0.001137, 4.293017, 10.155298], [3.716971, 2.146879, 7.002224], [3.717893, -0.001698, 8.57456], [5.578524, 1.079921, 10.137311], [1.858214, 5.364505, 7.001071], [1.857548, 3.219196, 8.574517], [3.712419, 4.292201, 10.149166], [2.787325, 0.171285, 17.19969], [4.028327, 2.317969, 15.489213], [1.546745, 2.324538, 13.776875], [-0.930237, 2.315858, 17.199091], [0.310489, 4.462362, 15.48763], [-2.162887, 4.464211, 13.771698], [2.790206, 4.462475, 17.20072], [0.312018, 0.169969, 15.489606], [5.263552, 0.159418, 13.783386]]}}, "run_times": ["r²SCAN+rVV10 relaxation of a free sheet in VASP, on 9×9 k-points (3 atoms): 416 s on 16 vCPUs (AMD EPYC).", "r²SCAN and HSE06 bands of a free sheet in VASP, on 12×12 k-points, 2 runs (3 atoms): 106 to 135 s each on 16 vCPUs (AMD EPYC, Intel Xeon).", "r²SCAN bands of a free sheet with spin–orbit coupling in VASP, on 24×24 k-points, 2 runs (3 atoms): 241 to 272 s each on 16 vCPUs (AMD EPYC).", "r²SCAN+rVV10 relaxation of a free sheet in VASP, on 8×8 k-points (3 atoms): 350 s on 16 vCPUs (AMD EPYC).", "r²SCAN+rVV10 search for the stack's spacing in VASP, on 3×3 k-points (21 atoms): 775 s on 16 vCPUs (AMD EPYC).", "r²SCAN+rVV10 relaxation of the stack in VASP, on 3×3 k-points (21 atoms): 664 s on 16 vCPUs (Intel Xeon).", "r²SCAN+rVV10 energy and dipole of the stack in VASP, on 3×3 k-points (21 atoms): 326 s on 16 vCPUs (AMD EPYC).", "r²SCAN+rVV10 energy and dipole of the stack's lower sheet in VASP, on 3×3 k-points (12 atoms): 312 s on 16 vCPUs (AMD EPYC).", "r²SCAN+rVV10 energy and dipole of the stack's upper sheet in VASP, on 3×3 k-points (9 atoms): 325 s on 16 vCPUs (AMD EPYC)."]}